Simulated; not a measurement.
{"material": "amorphous WO₃", "defect": "As in place of W", "method": "These results are calculated by density functional theory, in the hybrid HSE06 unless a key names another functional. The film is modelled by 6 periodic cells, with no surface, which were chosen from 7 for a low energy and a wide gap. First the learned potential PET-MAD-S 1.6 quenched them from the melt at about 70 K/ps, with springs to keep hot anions from pairing. r²SCAN then aged each by keeping whichever of over 100 local disturbances lowered it, and r²SCAN+rVV10 relaxed it to zero stress. Plain r²SCAN then relaxed its atoms once more. Each site is a random W atom of a cell. The film only relaxes about the defect, and isn't melted or annealed with it, so an impurity that was there during growth may be bonded otherwise. Our plane-wave PAW DFT code relaxed each charge at fixed volume and spin, first in r²SCAN (500 eV) from distorted starts and from the neighbouring charges' structures, and then in HSE06 (450 eV) from the best of those, at Γ. Spin–orbit coupling and zero-point motion are left out. Charged cells have Kumagai and Oba's correction, and vertical levels that of Gake et al., both in our own code, with the film's dielectric constants from perturbation theory in r²SCAN, at Γ in one to three of its cells.", "known_error": "In our tests, mostly on vacancies, H and main-group guests in oxides and nitrides, a site's thermodynamic level in HSE06 moved by 0.05 eV in VASP at the same structures (root mean square), by 0.2 in a cell four times as large, and by 0.2 with 60% more starts, which moved a mean of six sites by 0.1. Most hardly moved, and a few by 1 eV or more. Those starts moved HSE06's vertical levels by 0.4 eV, and formation energies in both HSE06 and r²SCAN by 0.2, apart from two sites in Si₃N₄. Where we compared them, HSE06's gaps of such cells lay from about 1.5 eV under measured ones (SiO₂ and AlN) to about 1 over (Nb₂O₅), so whether a level near an edge is in a real film's gap isn't settled.", "check_against_measurements": "In HSE06, eleven vertical levels in amorphous oxides were 0.9 eV from measured absorption, photoemission and detrapping energies (root mean square), which misses our bar of 0.6, though an absorption also has the attraction that these leave out. The error in a change was 1.2 eV, against 2.1 for predicting none. HSE06's thermodynamic levels in two silicate glasses failed against redox potentials in melts: under 80% of pairs were in order, and changes were worse than predicting none. A melt compensates each charge and these cells don't, and the errors follow the defect's charge, by about 1 eV for each unit.", "warnings": [], "definitions": "A level is the Fermi level at which two relaxed charges are equal in energy, whatever barrier lies between them. A vertical level keeps the atoms of its first charge, and has no attraction between electron and hole. Each method's edges are its own highest filled and lowest empty levels of the same cell with nothing added. They can be tail states, and they and the film's own traps can lie on the miscoordinated atoms that a fast quench leaves. U is the level at which a charge gains an electron less that at which it loses one. It is given only at sites where every carrier is on or beside the defect, and the spin on the As changes in both steps with no bond between anions made or broken, so its mean needn't be the difference of the mean levels. A carrier counts as spread if under about half of it lies in a sphere of 15 atoms' volume. So small a cell can't hold a shallow, hydrogen-like state. A state with no unpaired electron is spin-restricted. Each method has its own state of each charge, which is the lowest that it found, except that one with a spread carrier has to be 0.7 eV lower to count, and one with a carrier trapped elsewhere 0.5 eV. Charges that weren't tried can be lower, as the film itself can trap further carriers. A bond is any contact within 0.45 Å of the covalent radii's sum that no third atom bridges at over 80°. Formation energies have the Fermi level at the method's own valence edge, and exchange atoms with black As and bcc W. They leave out what the glass itself gained, where undoing the defect shows a gain. If the As held all the change, its formal valence would be the charge plus 6. An atom's spin or share is that in its Voronoi cell.", "charges_tried": ["0", "−1", "−2", "−3"], "site": "1 of 6", "place_angstrom": [7.0, 0.78, 9.23], "bonds_of_the_W_that_was_there_in_r2scan": "O at 1.70, O at 1.77, O at 1.88, O at 1.98, O at 2.04, O at 2.64 Å", "the_host_cells_atoms_by_number_of_bonds_in_r2scan": {"O": {"1": 15, "2": 64, "3": 2}, "W": {"4": 1, "5": 11, "6": 15}}, "structure_before_relaxing_made_from_the_r2scan_host": {"lattice_angstrom": [[7.698, -0.561, 0.898], [-0.561, 14.321, 0.004], [0.907, 0.011, 14.801]], "positions_angstrom": {"O1": [1.35, 9.5, 7.92], "O2": [3.73, 1.76, 2.95], "O3": [6.06, 6.35, 1.94], "O4": [3.58, 9.76, 12.14], "O5": [6.29, 10.19, 11.89], "O6": [10.1, 3.61, 9.81], "O7": [5.3, 1.0, 10.21], "O8": [7.81, 2.11, 10.06], "O9": [10.26, 9.09, 4.66], "O10": [-0.92, -0.09, 4.93], "O11": [8.85, 5.37, 15.01], "O12": [6.98, 7.35, 10.54], "O13": [1.47, 10.93, 5.85], "O14": [10.16, 1.88, 11.82], "O15": [6.04, 0.47, 13.98], "O16": [12.64, 7.96, 5.04], "O17": [3.41, 7.59, 2.33], "O18": [2.94, 11.73, 7.85], "O19": [9.33, 4.67, 7.25], "O20": [7.71, 2.51, 12.82], "O21": [6.68, 5.74, 7.9], "O22": [13.32, 10.51, 4.89], "O23": [8.38, 12.3, 5.19], "O24": [4.68, 11.65, 13.75], "O25": [2.79, 12.42, 12.19], "O26": [9.25, 10.91, 2.98], "O27": [7.54, -0.59, 10.08], "O28": [14.45, 11.84, 2.8], "O29": [15.32, 9.04, 5.65], "O30": [7.5, 1.92, 3.49], "O31": [13.77, 7.51, 7.34], "O32": [2.96, 8.09, 13.92], "O33": [8.05, 4.69, 2.91], "O34": [3.86, 0.63, 12.33], "O35": [0.86, 11.74, 9.44], "O36": [11.8, 11.4, 2.44], "O37": [4.53, 11.26, 10.05], "O38": [1.59, 0.71, 1.72], "O39": [5.66, 7.35, 14.58], "O40": [6.41, 5.96, 4.95], "O41": [5.16, 14.16, 3.34], "O42": [6.26, 4.53, 14.89], "O43": [10.97, 11.66, 4.98], "O44": [2.15, 10.61, 14.28], "O45": [1.21, 7.3, 3.85], "O46": [2.71, 8.28, 6.01], "O47": [2.48, 6.06, 0.59], "O48": [1.61, 8.01, 11.43], "O49": [3.02, 2.79, 6.29], "O50": [3.92, 9.3, 8.51], "O51": [3.57, -0.01, 6.26], "O52": [0.04, 13.15, 12.0], "O53": [5.75, 1.41, 7.74], "O54": [0.39, 8.53, 13.76], "O55": [9.5, 4.7, 12.18], "O56": [-0.97, 11.02, 7.58], "O57": [8.79, 0.45, 14.3], "O58": [4.68, 4.62, 6.33], "O59": [1.46, 1.26, 4.37], "O60": [5.32, 12.97, 8.17], "O61": [3.41, 4.15, 13.48], "O62": [2.15, 3.82, 3.98], "O63": [4.08, 6.82, 7.68], "O64": [5.48, 3.75, 3.25], "O65": [5.77, 1.68, 1.38], "O66": [7.61, 4.64, 10.55], "O67": [0.95, 3.47, 14.45], "O68": [15.32, 14.36, 8.68], "O69": [1.82, 7.13, 9.02], "O70": [3.18, 13.22, 14.75], "O71": [7.22, 6.05, 12.89], "O72": [12.82, 10.08, 7.37], "O73": [0.56, 13.01, 6.88], "O74": [9.86, 2.79, 2.2], "O75": [5.25, 1.82, 5.08], "O76": [3.35, 1.48, 8.54], "O77": [2.06, 13.84, 10.21], "O78": [3.59, 6.15, 4.65], "O79": [10.97, 9.08, 1.63], "O80": [5.22, 13.01, 11.88], "O81": [1.01, 10.56, 11.9], "W82": [2.88, 4.51, 5.45], "W83": [3.47, 1.08, 10.26], "W84": [5.54, 6.21, 6.75], "W85": [8.1, 6.28, 11.2], "W86": [1.76, 9.12, 12.82], "W87": [1.99, 2.05, 2.68], "W88": [13.01, 11.81, 3.7], "W89": [4.63, 11.38, 8.18], "W90": [3.36, 11.4, 15.31], "W91": [4.3, 1.49, 6.63], "W92": [13.62, 8.93, 6.13], "W93": [6.47, 5.24, 3.3], "W94": [7.61, 1.66, 14.37], "W95": [0.75, 11.34, 7.63], "W96": [2.8, 7.82, 4.11], "W97": [1.26, 12.29, 11.23], "W98": [5.77, 1.7, 3.2], "W99": [4.83, 11.04, 11.89], "W100": [2.71, 8.23, 7.85], "W101": [3.22, 7.78, 0.5], "W102": [7.18, 5.96, 14.72], "W103": [0.7, -0.03, 5.43], "W104": [4.22, 13.72, 13.23], "W105": [9.05, 3.36, 11.13], "W106": [2.44, 4.53, 14.81], "W107": [9.48, 10.79, 4.98], "As108": [7.0, 0.78, 9.23]}}, "gap_in_hse06_ev": 3.86, "gap_in_r2scan_ev": 2.8, "levels": [{"charges": "0/−1", "above_valence_edge_in_hse06_ev": 1.26, "below_conduction_edge_in_hse06_ev": 2.6, "above_valence_edge_in_r2scan_ev": 0.51, "notes_on_hse06": ["Here a carrier lies mainly on the film's atoms beyond the defect's first neighbours at charge 0, in a trap that the film has anyway or that the defect made."]}, {"charges": "−1/−2", "above_valence_edge_in_hse06_ev": 3.4, "below_conduction_edge_in_hse06_ev": 0.45, "above_valence_edge_in_r2scan_ev": 2.58, "notes_on_hse06": ["Here a carrier lies mainly on the film's atoms beyond the defect's first neighbours at charge −2, in a trap that the film has anyway or that the defect made."]}, {"charges": "−2/−3", "above_valence_edge_in_hse06_ev": 3.55, "below_conduction_edge_in_hse06_ev": 0.3, "above_valence_edge_in_r2scan_ev": 2.68, "notes_on_hse06": ["Here a carrier lies mainly on the film's atoms beyond the defect's first neighbours at charge −2, in a trap that the film has anyway or that the defect made."]}], "vertical_levels": [{"from_charge": "−3", "to_charge": "−2", "above_valence_edge_in_hse06_ev": 0.98, "below_conduction_edge_in_hse06_ev": 2.87}], "states_in_hse06": [{"charge": "0", "unpaired_electrons": 1, "carriers": "some trapped elsewhere in the film", "lowest_of_the_charges_tried_at_fermi_levels": "below 1.26 eV", "formation_energy_in_r2scan_ev": 5.76, "bonds_of_the_added_As": "O at 1.66, O at 1.68, O at 1.68, O at 1.71 Å", "atoms_with_most_spin": [{"atom": "O6", "spin": 0.84, "from_the_added_atom_angstrom": 4.1, "bonds": "W at 1.83 Å"}, {"atom": "O55", "spin": 0.3, "from_the_added_atom_angstrom": 5.3, "bonds": "W at 1.75, W at 2.58 Å"}, {"atom": "W105", "spin": -0.14, "from_the_added_atom_angstrom": 3.7, "bonds": "O at 1.75, O at 1.83, O at 1.87, O at 2.02, O at 2.03, O at 2.06 Å"}], "unpaired_electrons_tried_in_either_method": [1], "starts": {"HSE06": 3, "r²SCAN": 12}, "largest_force_ev_per_angstrom": 0.031, "relaxed_positions_of_atoms_that_moved_over_0.15_angstrom": {"O1": [1.52, 9.52, 8.02], "O2": [3.44, 2.16, 3.17], "O3": [6.11, 6.49, 1.96], "O4": [3.73, 9.75, 12.07], "O6": [9.99, 3.68, 9.96], "O7": [4.87, 2.88, 10.99], "O8": [7.89, 2.11, 9.86], "O10": [-1.27, -0.42, 4.3], "O14": [9.93, 1.71, 11.73], "O15": [6.23, 0.4, 14.02], "O16": [12.5, 7.71, 4.98], "O17": [2.92, 7.57, 2.33], "O18": [3.15, 11.65, 7.78], "O19": [9.15, 4.53, 7.43], "O21": [6.56, 5.51, 7.86], "O22": [13.04, 10.28, 4.94], "O23": [8.06, 12.09, 5.3], "O24": [4.85, 11.58, 13.77], "O25": [3.14, 12.43, 12.09], "O27": [5.63, 0.61, 9.71], "O28": [14.31, 12.13, 3.42], "O29": [15.21, 8.89, 5.55], "O30": [7.28, 1.89, 3.49], "O31": [13.74, 7.24, 7.21], "O34": [4.26, 0.64, 12.23], "O35": [1.03, 11.91, 9.38], "O36": [11.85, 11.44, 2.64], "O37": [4.79, 11.34, 9.99], "O38": [1.55, 0.67, 1.89], "O39": [5.69, 7.51, 14.7], "O40": [6.2, 5.71, 4.93], "O41": [4.5, 14.3, 3.33], "O42": [6.26, 4.8, 14.82], "O43": [10.74, 11.67, 5.11], "O44": [2.31, 10.69, 14.24], "O45": [0.97, 7.38, 4.18], "O47": [2.57, 6.01, 0.48], "O48": [1.65, 8.11, 11.31], "O49": [2.8, 2.62, 6.22], "O50": [4.06, 9.21, 8.59], "O51": [4.34, 0.35, 6.79], "O52": [0.44, 13.43, 11.86], "O53": [6.1, 2.47, 7.71], "O54": [0.48, 8.72, 13.6], "O55": [9.6, 4.49, 12.17], "O56": [-0.81, 10.83, 7.65], "O57": [8.88, 0.66, 14.58], "O58": [4.41, 4.45, 6.36], "O59": [1.02, 0.99, 4.49], "O60": [5.76, 12.51, 7.59], "O61": [3.2, 3.95, 13.6], "O62": [1.62, 3.72, 4.16], "O64": [5.44, 3.83, 2.95], "O65": [5.55, 1.69, 1.37], "O66": [7.55, 4.64, 10.73], "O67": [0.69, 3.67, 14.57], "O68": [14.79, 14.14, 8.67], "O70": [3.4, 13.21, 14.7], "O71": [7.32, 6.23, 12.89], "O72": [12.82, 9.67, 7.4], "O74": [9.58, 2.75, 2.32], "O75": [5.25, 2.11, 5.06], "O76": [3.76, 2.11, 8.65], "O77": [2.44, 14.07, 10.16], "O78": [3.27, 5.99, 4.63], "O80": [5.57, 12.94, 11.94], "O81": [1.27, 10.76, 11.77], "W82": [2.57, 4.4, 5.49], "W83": [3.95, 1.61, 10.37], "W84": [5.42, 6.04, 6.76], "W86": [1.83, 9.32, 12.62], "W87": [1.31, 2.06, 2.79], "W88": [12.8, 11.87, 4.1], "W89": [4.78, 11.17, 8.14], "W91": [4.47, 2.02, 6.75], "W92": [13.52, 8.69, 6.02], "W94": [7.6, 1.72, 14.51], "W96": [2.61, 7.71, 4.15], "W97": [1.67, 12.69, 11.0], "W98": [5.15, 1.75, 3.14], "W99": [5.0, 11.02, 11.89], "W102": [7.25, 6.17, 14.73], "W103": [0.11, -0.32, 5.36], "W104": [4.46, 13.66, 13.18], "W105": [8.85, 3.18, 11.29], "W107": [9.34, 10.68, 4.98], "As108": [6.82, 1.39, 8.82]}}, {"charge": "−1", "unpaired_electrons": 0, "lowest_of_the_charges_tried_at_fermi_levels": "above 1.26 eV and below 3.40 eV", "formation_energy_in_r2scan_ev": 6.27, "correction_included_in_hse06_ev": 0.17, "bonds_of_the_added_As": "O at 1.65, O at 1.67, O at 1.69, O at 1.71 Å", "unpaired_electrons_tried_in_either_method": [0], "starts": {"HSE06": 2, "r²SCAN": 8}, "largest_force_ev_per_angstrom": 0.036, "relaxed_positions_of_atoms_that_moved_over_0.15_angstrom": {"O1": [1.54, 9.53, 8.02], "O2": [3.44, 2.16, 3.22], "O3": [6.12, 6.5, 1.96], "O4": [3.74, 9.75, 12.1], "O7": [4.96, 2.83, 10.94], "O8": [7.82, 2.05, 9.92], "O10": [-1.24, -0.38, 4.32], "O14": [9.99, 1.81, 11.72], "O15": [6.23, 0.35, 14.07], "O16": [12.51, 7.74, 4.98], "O17": [2.94, 7.58, 2.34], "O18": [3.15, 11.67, 7.79], "O19": [9.15, 4.59, 7.38], "O21": [6.58, 5.51, 7.84], "O22": [13.06, 10.32, 4.95], "O23": [8.09, 12.1, 5.31], "O24": [4.84, 11.58, 13.79], "O25": [3.13, 12.43, 12.09], "O27": [5.59, 0.52, 9.68], "O28": [14.32, 12.15, 3.41], "O29": [15.22, 8.92, 5.55], "O30": [7.29, 1.88, 3.51], "O31": [13.76, 7.26, 7.2], "O34": [4.26, 0.64, 12.25], "O35": [1.03, 11.91, 9.38], "O36": [11.86, 11.45, 2.65], "O37": [4.8, 11.34, 10.0], "O38": [1.58, 0.67, 1.9], "O39": [5.68, 7.51, 14.71], "O40": [6.22, 5.74, 4.92], "O41": [4.52, 14.31, 3.34], "O42": [6.24, 4.81, 14.85], "O43": [10.76, 11.69, 5.11], "O44": [2.28, 10.7, 14.25], "O45": [0.98, 7.4, 4.18], "O47": [2.55, 6.01, 0.47], "O49": [2.8, 2.66, 6.22], "O50": [4.07, 9.23, 8.62], "O51": [4.27, 0.32, 6.73], "O52": [0.41, 13.37, 11.9], "O53": [6.08, 2.43, 7.72], "O54": [0.45, 8.71, 13.59], "O56": [-0.8, 10.83, 7.64], "O57": [8.92, 0.66, 14.53], "O58": [4.42, 4.5, 6.34], "O59": [1.05, 1.01, 4.5], "O60": [5.77, 12.51, 7.59], "O61": [3.18, 3.97, 13.56], "O62": [1.63, 3.75, 4.14], "O64": [5.44, 3.84, 2.97], "O65": [5.52, 1.72, 1.38], "O67": [0.69, 3.66, 14.6], "O68": [14.78, 14.14, 8.68], "O70": [3.38, 13.21, 14.71], "O71": [7.27, 6.19, 12.87], "O72": [12.8, 9.68, 7.4], "O74": [9.6, 2.75, 2.3], "O75": [5.26, 2.13, 5.09], "O76": [3.75, 2.04, 8.64], "O77": [2.39, 14.08, 10.21], "O78": [3.29, 6.01, 4.6], "O80": [5.57, 12.93, 11.96], "O81": [1.28, 10.73, 11.75], "W82": [2.58, 4.43, 5.48], "W83": [3.94, 1.6, 10.38], "W84": [5.44, 6.05, 6.74], "W86": [1.83, 9.29, 12.63], "W87": [1.34, 2.09, 2.77], "W88": [12.81, 11.89, 4.09], "W89": [4.78, 11.18, 8.15], "W91": [4.44, 1.99, 6.75], "W92": [13.53, 8.71, 6.03], "W96": [2.62, 7.74, 4.17], "W97": [1.65, 12.66, 11.03], "W98": [5.15, 1.77, 3.14], "W99": [5.0, 11.02, 11.9], "W102": [7.23, 6.17, 14.7], "W103": [0.13, -0.28, 5.37], "W104": [4.45, 13.66, 13.2], "W107": [9.34, 10.71, 4.98], "As108": [6.78, 1.35, 8.85]}}, {"charge": "−2", "unpaired_electrons": 1, "carriers": "some trapped elsewhere in the film", "lowest_of_the_charges_tried_at_fermi_levels": "above 3.40 eV and below 3.55 eV", "formation_energy_in_r2scan_ev": 8.86, "correction_included_in_hse06_ev": 0.33, "bonds_of_the_added_As": "O at 1.65, O at 1.68, O at 1.68, O at 1.71 Å", "atoms_with_most_spin": [{"atom": "W96", "spin": 0.33, "from_the_added_atom_angstrom": 7.8, "bonds": "O at 1.68, O at 1.90, O at 1.90, O at 1.97, O at 2.00, O at 2.26 Å"}, {"atom": "W107", "spin": 0.23, "from_the_added_atom_angstrom": 7.1, "bonds": "O at 1.72, O at 1.84, O at 1.91, O at 1.95, O at 1.96, O at 2.23 Å"}, {"atom": "W90", "spin": 0.11, "from_the_added_atom_angstrom": 8.2, "bonds": "O at 1.75, O at 1.84, O at 1.89, O at 1.95, O at 2.06, O at 2.11 Å"}], "other_minima": [{"uncorrected_energy_over_this_in_hse06_ev": 1.04, "unpaired_electrons": 1, "carriers": "on or beside the defect"}], "unpaired_electrons_tried_in_either_method": [1], "starts": {"HSE06": 2, "r²SCAN": 20}, "largest_force_ev_per_angstrom": 0.045, "relaxed_positions_of_atoms_that_moved_over_0.15_angstrom": {"O1": [1.57, 9.5, 8.05], "O2": [3.45, 2.21, 3.24], "O3": [6.12, 6.5, 1.97], "O4": [3.76, 9.76, 12.11], "O7": [4.95, 2.82, 10.93], "O9": [10.18, 9.06, 4.79], "O10": [-1.27, -0.4, 4.32], "O13": [1.33, 10.8, 5.88], "O14": [9.98, 1.8, 11.72], "O15": [6.23, 0.37, 14.06], "O16": [12.51, 7.73, 4.97], "O17": [2.92, 7.58, 2.31], "O18": [3.18, 11.65, 7.76], "O19": [9.21, 4.61, 7.38], "O21": [6.63, 5.48, 7.83], "O22": [13.07, 10.3, 4.93], "O23": [8.07, 12.11, 5.33], "O24": [4.85, 11.59, 13.79], "O25": [3.14, 12.43, 12.09], "O27": [5.57, 0.51, 9.67], "O28": [14.32, 12.19, 3.43], "O29": [15.23, 8.9, 5.53], "O30": [7.29, 1.85, 3.47], "O31": [13.76, 7.25, 7.21], "O34": [4.25, 0.65, 12.25], "O35": [1.08, 11.88, 9.38], "O36": [11.86, 11.47, 2.66], "O37": [4.78, 11.35, 10.0], "O38": [1.64, 0.67, 1.96], "O39": [5.7, 7.51, 14.75], "O40": [6.22, 5.73, 4.93], "O41": [4.48, 14.32, 3.35], "O42": [6.23, 4.8, 14.85], "O43": [10.77, 11.67, 5.14], "O44": [2.28, 10.71, 14.26], "O45": [0.98, 7.4, 4.21], "O46": [2.83, 8.12, 6.13], "O47": [2.55, 5.99, 0.41], "O49": [2.83, 2.65, 6.18], "O50": [4.11, 9.23, 8.61], "O51": [4.29, 0.32, 6.73], "O52": [0.4, 13.34, 11.87], "O53": [6.08, 2.44, 7.74], "O54": [0.45, 8.71, 13.6], "O56": [-0.81, 10.82, 7.67], "O57": [8.91, 0.66, 14.54], "O58": [4.43, 4.49, 6.38], "O59": [1.01, 1.01, 4.51], "O60": [5.78, 12.5, 7.59], "O61": [3.16, 3.91, 13.57], "O62": [1.59, 3.72, 4.16], "O63": [4.2, 6.73, 7.85], "O64": [5.47, 3.83, 2.97], "O65": [5.5, 1.72, 1.38], "O67": [0.68, 3.66, 14.63], "O68": [14.79, 14.14, 8.69], "O70": [3.38, 13.23, 14.7], "O71": [7.27, 6.19, 12.88], "O72": [12.83, 9.68, 7.38], "O74": [9.59, 2.75, 2.32], "O75": [5.3, 2.13, 5.09], "O76": [3.74, 2.04, 8.63], "O77": [2.4, 14.08, 10.2], "O78": [3.32, 5.94, 4.55], "O80": [5.56, 12.94, 11.95], "O81": [1.3, 10.72, 11.76], "W82": [2.6, 4.44, 5.45], "W83": [3.93, 1.59, 10.37], "W84": [5.46, 6.04, 6.78], "W86": [1.84, 9.28, 12.65], "W87": [1.33, 2.1, 2.8], "W88": [12.8, 11.89, 4.11], "W89": [4.79, 11.16, 8.15], "W91": [4.46, 1.99, 6.74], "W92": [13.55, 8.69, 6.02], "W96": [2.62, 7.75, 4.18], "W97": [1.66, 12.64, 11.01], "W98": [5.15, 1.77, 3.15], "W99": [5.0, 11.04, 11.89], "W102": [7.22, 6.16, 14.71], "W103": [0.11, -0.31, 5.36], "W104": [4.44, 13.68, 13.2], "W107": [9.36, 10.69, 4.95], "As108": [6.78, 1.34, 8.86]}}, {"charge": "−3", "unpaired_electrons": 0, "carriers": "on or beside the defect", "lowest_of_the_charges_tried_at_fermi_levels": "above 3.55 eV", "formation_energy_in_r2scan_ev": 11.54, "correction_included_in_hse06_ev": 0.66, "bonds_of_the_added_As": "O at 1.73, O at 1.76, O at 1.86 Å", "other_minima": [{"uncorrected_energy_over_this_in_hse06_ev": 0.07, "unpaired_electrons": 2, "carriers": "some trapped elsewhere in the film"}], "unpaired_electrons_tried_in_either_method": [0, 2], "starts": {"HSE06": 2, "r²SCAN": 21}, "largest_force_ev_per_angstrom": 0.022, "relaxed_positions_of_atoms_that_moved_over_0.15_angstrom": {"O1": [1.62, 9.51, 8.0], "O2": [3.49, 2.06, 3.17], "O3": [6.21, 6.46, 2.04], "O4": [3.79, 9.86, 11.98], "O5": [6.45, 10.37, 11.67], "O6": [9.5, 3.47, 9.62], "O7": [4.37, 3.17, 10.86], "O8": [7.07, 2.4, 10.39], "O9": [10.2, 8.94, 4.79], "O10": [-1.25, -0.61, 4.12], "O11": [8.97, 5.47, 15.1], "O12": [7.26, 7.64, 10.64], "O13": [1.37, 10.75, 5.83], "O14": [9.5, 1.78, 11.65], "O15": [5.85, 0.84, 13.87], "O16": [12.52, 7.61, 4.97], "O17": [2.84, 7.44, 2.33], "O18": [3.22, 11.65, 7.65], "O19": [9.14, 4.49, 7.25], "O20": [7.48, 2.87, 13.02], "O21": [6.62, 5.41, 7.85], "O22": [13.12, 10.15, 4.8], "O23": [8.15, 11.9, 5.15], "O24": [4.99, 11.19, 13.84], "O25": [3.1, 12.54, 11.99], "O26": [9.42, 10.83, 2.94], "O27": [5.15, 0.66, 10.11], "O28": [14.42, 12.03, 3.36], "O29": [15.24, 8.74, 5.47], "O30": [7.36, 1.82, 3.48], "O31": [13.77, 7.21, 7.23], "O32": [3.16, 8.19, 13.93], "O34": [3.66, 0.87, 12.31], "O35": [1.13, 11.83, 9.28], "O36": [11.93, 11.45, 2.6], "O37": [4.78, 11.5, 9.91], "O38": [1.59, 0.81, 1.41], "O39": [5.8, 7.51, 14.86], "O40": [6.28, 5.69, 4.98], "O41": [4.58, 14.24, 3.25], "O42": [6.34, 4.79, 14.91], "O43": [10.85, 11.57, 5.07], "O44": [2.47, 10.65, 14.25], "O45": [0.99, 7.31, 4.3], "O46": [2.86, 8.08, 6.12], "O47": [2.7, 5.91, 0.37], "O48": [1.85, 8.06, 11.46], "O49": [2.88, 2.59, 6.14], "O50": [4.16, 9.28, 8.58], "O51": [4.24, 0.16, 6.82], "O52": [0.23, 13.19, 11.81], "O53": [5.89, 2.15, 7.95], "O54": [0.58, 8.71, 13.7], "O55": [9.31, 4.7, 12.01], "O56": [-0.79, 10.85, 7.6], "O57": [8.55, 0.67, 14.28], "O58": [4.44, 4.48, 6.37], "O59": [1.26, 0.65, 4.07], "O60": [5.82, 12.52, 7.49], "O61": [3.21, 3.81, 13.55], "O62": [1.67, 3.63, 4.06], "O63": [4.21, 6.73, 7.87], "O64": [5.51, 3.78, 3.06], "O65": [5.51, 1.74, 1.4], "O66": [7.36, 4.95, 10.55], "O67": [0.76, 3.61, 14.67], "O68": [14.76, 14.29, 7.87], "O70": [3.48, 13.2, 14.57], "O71": [7.33, 6.29, 12.97], "O72": [12.9, 9.68, 7.31], "O74": [9.75, 2.78, 2.31], "O75": [5.29, 1.97, 5.13], "O76": [3.47, 2.03, 8.58], "O77": [2.06, 14.15, 10.15], "O78": [3.33, 5.91, 4.55], "O79": [11.07, 8.98, 1.91], "O80": [5.42, 13.06, 12.19], "O81": [1.28, 10.7, 11.79], "W82": [2.6, 4.31, 5.39], "W83": [3.58, 1.77, 10.35], "W84": [5.46, 5.98, 6.8], "W86": [1.92, 9.33, 12.7], "W87": [1.39, 1.87, 2.7], "W88": [12.93, 11.8, 4.12], "W89": [4.82, 11.17, 8.07], "W90": [3.84, 11.23, 15.24], "W91": [4.47, 1.83, 6.82], "W92": [13.58, 8.58, 5.99], "W94": [7.41, 1.89, 14.46], "W95": [0.86, 11.36, 7.46], "W96": [2.63, 7.66, 4.18], "W97": [1.56, 12.65, 10.93], "W98": [5.21, 1.69, 3.19], "W99": [4.99, 11.18, 11.8], "W100": [2.86, 8.22, 7.94], "W102": [7.34, 6.16, 14.78], "W103": [0.09, -0.41, 5.29], "W104": [4.13, 14.0, 13.11], "W105": [8.62, 3.33, 11.05], "W106": [2.4, 4.41, 14.89], "W107": [9.41, 10.67, 4.76], "As108": [6.65, 1.12, 9.31]}}]}